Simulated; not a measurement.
{"material": "amorphous Al₆₁Ca₁₇B₁₄Si₈ oxide", "nominal_atomic_percent": {"Al": 24.85, "B": 5.7, "Ca": 6.92, "O": 59.27, "Si": 3.26}, "how_its_cells_were_made": "The learned potential PET-MAD-S 1.6 cooled 6 melts of about 98 atoms (starting temperature 3500 to 4100 K) at 97 to 110 K/ps, with its pressure corrected to DFT's, to 45% of their starting temperature, and then to 300 K in a few ps. VASP, in r²SCAN+rVV10 without spin, then relaxed each glass's atoms and volume at 0 K. Springs kept the hot anions from pairing. So fast a quench leaves more disorder than a real glass has, and the composition may really crystallise or unmix.", "cell": "Number 6 of 6. One cell's values scatter about the glass's.", "atoms_in_the_cell": {"Al": 24, "B": 6, "Ca": 7, "O": 58, "Si": 3}, "structure": {"method": "A learned potential's quench, last relaxed in r²SCAN+rVV10 by our DFT code.", "cubic_cell_side_angstrom": 10.584, "positions_angstrom": {"Al": [[7.38, 0.69, 4.59], [4.98, 1.95, 5.93], [5.84, 6.5, 5.26], [9.47, 3.35, 8.58], [2.06, 7.68, 3.29], [7.49, 6.94, 0.39], [8.09, 4.72, 4.95], [2.2, 3.03, 6.4], [0.3, 9.52, 1.51], [1.6, 1.85, 3.51], [9.23, 2.11, 2.48], [8.83, 5.21, 2.46], [10.42, 6.74, 0.35], [8.19, 9.92, 1.78], [2.76, 6.05, 0.75], [5.29, 4.69, 9.95], [6.63, 4.07, 7.42], [5.36, 0.44, 2.93], [9.59, 7.58, 3.66], [9.88, 2.34, 5.54], [10.44, 0.74, 9.93], [3.96, 2.96, 1.39], [6.54, 1.84, 0.54], [3.84, 5.6, 7.31]], "B": [[2.83, 9.88, 3.47], [9.94, 0.76, 7.28], [1.1, 5.37, 7.85], [2.84, 0.51, 7.16], [2.78, 0.85, 10.32], [5.13, 10.31, 9.77]], "Ca": [[4.23, 8.89, 6.24], [1.87, 8.61, 9.1], [0.83, 9.29, 5.45], [0.96, 3.38, 0.81], [7.97, 9.55, 9.29], [3.47, 4.78, 3.94], [9.11, 6.27, 7.74]], "O": [[1.04, 2.73, 5.05], [0.61, 8.28, 0.29], [1.76, 9.26, 2.48], [7.51, 10.37, 6.06], [5.91, 6.48, 10.04], [0.29, 1.43, 2.37], [4.17, 0.59, 6.74], [8.76, 1.75, 4.2], [0.12, 4.52, 8.23], [6.9, 5.34, 6.12], [1.52, 0.27, 10.26], [7.42, 8.63, 0.79], [5.69, 6.12, 3.6], [7.25, 5.58, 1.55], [3.79, 10.55, 9.91], [2.26, 4.72, 7.27], [3.76, 4.65, 0.25], [2.31, 9.82, 7.24], [5.09, 4.66, 8.17], [9.05, 8.37, 5.22], [7.36, 4.03, 3.48], [6.21, 3.37, 10.46], [6.39, 2.58, 6.67], [2.6, 3.01, 2.6], [5.44, 9.01, 9.32], [4.97, 4.07, 2.37], [9.57, 10.3, 0.47], [9.55, 9.16, 2.7], [2.97, 2.11, 0.14], [4.04, 7.18, 8.13], [3.75, 3.19, 5.63], [8.63, 6.09, 4.02], [7.98, 1.36, 1.46], [2.74, 6.33, 2.47], [0.65, 7.33, 4.19], [6.32, 8.12, 5.58], [2.13, 1.65, 7.46], [10.31, 0.52, 6.01], [5.69, 1.28, 4.46], [8.02, 4.3, 8.43], [9.47, 2.07, 7.36], [2.95, 8.69, 4.44], [7.98, 8.21, 7.59], [4.19, 6.19, 5.74], [2.25, 0.39, 4.18], [9.66, 3.77, 2.08], [9.69, 6.64, 1.94], [9.37, 4.0, 5.74], [10.06, 2.43, 9.94], [0.99, 6.71, 7.91], [7.0, 10.27, 3.11], [5.18, 1.61, 1.64], [1.16, 5.58, 0.23], [3.5, 7.49, 10.58], [9.97, 10.55, 8.39], [6.22, 0.51, 9.95], [8.92, 6.68, 9.98], [4.02, 10.05, 2.78]], "Si": [[7.76, 8.77, 6.1], [4.73, 7.55, 9.56], [6.25, 4.93, 2.71]]}}, "density": {"method": "The volume that VASP's r²SCAN+rVV10 gave after the learned potential's quench.", "known_error": "It was 4% from the measured density (root mean square) in 45 oxide glasses and dense films.", "g_per_cm3": 2.81}, "thermal_conductivity": {"method": "Calculated by the harmonic theory of Allen and Feldman, in r²SCAN+rVV10 without spin, by our plane-wave PAW DFT code. That relaxed the cell's atoms again at its volume, to 0.003 eV/Å, and found its force constants by perturbation theory, at 500 eV and Γ. They were interpolated to 4×4×4 wavevectors, with the long-ranged forces of the Born charges. A mode's diffusivity sums its couplings to the others by the heat flux, and we gave that sum's delta function a Gaussian's standard deviation of 1.5 meV, which is four spacings of the lower half of the modes. The modes have Bose–Einstein statistics, and the structure is frozen at every temperature. Anharmonicity, the long free paths of sound waves, any electrons' heat and a film's interfaces are left out.", "known_error": "It usually reads low, and it failed its check on films. For about 55 bulk oxide glasses at room temperature, it gave a median 0.8 of the measured value, and 0.65 to 1.1 for eight in ten. About a quarter of those were measured as diffusivities, which we multiplied by our own heat capacities. For 19 oxide and nitride films the median was 0.8 too, but that range was 0.5 to 1.6, and it predicted the changes between one laboratory's films no better than assuming none. In–Zn and In–Ga–Zn oxides read 0.45 to 0.75, and no oxide of Hf or Zr could be checked. Other temperatures are nearly unchecked, and the cold values can be much lower still, as Si₃N₄'s was at 100 K.", "at_300_k_w_per_m_k": 1.06, "along_x_y_and_z_at_300_k_w_per_m_k": [1.23, 1.08, 0.864], "by_temperature_w_per_m_k": {"100 K": 0.5, "150 K": 0.72, "200 K": 0.873, "250 K": 0.981, "300 K": 1.06, "400 K": 1.16, "500 K": 1.22, "600 K": 1.26}}, "dielectric_response": {"method": "Perturbation theory in r²SCAN+rVV10 by our DFT code, on a shifted 2×2×2 mesh, with the ions' part from the harmonic modes at Γ. One soft mode can dominate that part in a cell.", "known_error": "These weren't themselves checked against measurements. In 356 oxide cells both constants were a median 2% above those of a method in VASP, whose static constant erred by about 25% against measured oxides. That one was 1.6 to 1.8 times too high for five of nine films with much La or Zr, and only 0.4 to 0.6 of the four highest measured constants, those of Nb₂O₅, SrTa₂O₆, LaLuO₃ and a bismuth borate.", "electronic_dielectric_constant": 2.66, "static_dielectric_constant": 7.14, "mean_born_charges_e": {"Al": 2.66, "B": 2.2, "Ca": 2.36, "O": -1.77, "Si": 3.04}}, "run_times": ["r²SCAN+rVV10 relaxation, perturbation theory with a field and Allen–Feldman sums in our DFT code (98 atoms): 363 s on 16 vCPUs (AMD EPYC)."]}